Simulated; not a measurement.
{"formula": "BiMgO3", "space_group": "R3", "property": "surface energy and band edges", "of": {"face": "(1 0 -1 1)", "terminations": ["Mg, with O at 0.66 Å beneath it as cut", "O, with Bi at 0.50 Å and O at 0.83 Å beneath it as cut"]}, "method": {"name": "r²SCAN on a slab", "program": "dft"}, "notes": ["The cut breaks 14.4 Mg–O (2.04 to 2.19 Å) and 7.2 Bi–O (2.30 to 2.47 Å) bonds per nm², for the two new faces together.", "The slab's two sides differ, so its energy and stress are their means, and any pair of numbers is in the order of the terminations.", "The slab is bare and stoichiometric. A learned potential (PET-OMat) chose its cut.", "The values leave out spin–orbit coupling.", "The remaining notes are on the crystal's structure and ground state.", "The gap in r²SCAN is typically 20 to 30% too narrow, by our tests."], "caution": "Some of these results are doubtful; see the notes after them.", "values": {"mean_surface_energy_J_per_m2": null, "ionisation_energy_eV": null, "electron_affinity_eV": null}, "structure": {"cell": {"a": 5.542, "c": 14.216}, "sites": [["Bi", "3a", 0, 0, 0], ["Bi", "3a", 0, 0, 0.2738], ["Mg", "3a", 0, 0, 0.4829], ["Mg", "3a", 0, 0, 0.7745], ["O", "9b", 0.017, 0.313, 0.8731], ["O", "9b", 0.0289, 0.6151, 0.0435]], "relaxed_in": "r²SCAN", "starting_structure": "a calculated one from the Alexandria database", "slab": {"atoms": 50, "thickness_A": 22.7, "surface_cell": {"a": 5.54, "b": 5.72, "gamma": 119.0}}}, "ground_state": {"method": "r²SCAN", "program": "dft", "energy_above_hull_meV_per_atom": 76, "magnetic_order": "none"}, "notes_on_the_results": {"notes": ["As cut, the slab has an electric field inside, from a polar cut or from charge that passes between its sides, and it wasn't relaxed. Another termination of this face needn't have one. Such a field tilts a slab's levels, and makes its energy depend on its thickness. So its figures are unreliable, and none is given as a value."], "on_the_method": {"known_error": "None applies, since it gives no value."}}, "run_times": {"this_property": ["The learned potential PET-OMat, first guess at the structure, which DFT may not use (10 atoms): 11 s on 4 vCPUs (Intel Xeon).", "The learned potential PET-OMat, screening and relaxations of candidate slabs, 3 runs (at most 128 atoms): from 87 s (1 face) to 8.6 min (14 faces) on 16 vCPUs, summing to 12 min.", "r²SCAN single point, 19 runs: from 12 s (20 atoms, 72 k-points) to 5.9 min (100 atoms, 60 k-points, cell with vacuum) on 16 vCPUs (AMD EPYC), summing to 28 min.", "r²SCAN single point, 7 runs: from 13 s (10 atoms, 96 k-points) to 89 s (30 atoms, 100 k-points, cell with vacuum) on 4 vCPUs, summing to 4.1 min.", "r²SCAN relaxation in a fixed cell (30 atoms, 9 k-points, cell with vacuum, 6 steps): 16 s on 4 vCPUs (AMD EPYC 9R45).", "r²SCAN relaxation in a fixed cell, 8 runs (cell with vacuum): from 19 s (30 atoms, 49 k-points, 5 steps) to 4.8 min (100 atoms, 28 k-points, 8 steps) on 16 vCPUs (AMD EPYC), summing to 12 min.", "HSE06 single point with band energies (10 atoms, 5×5×5 k-mesh, bands at 2 k-points): 33 s on 16 vCPUs (AMD EPYC).", "r²SCAN single point with band energies, 2 runs (10 atoms, bands at 1 k-point): 7 s (4×4×4 k-mesh) and 8 s (5×5×5 k-mesh) on 4 vCPUs (AMD EPYC).", "r²SCAN single point with band energies (50 atoms, 100 k-points, bands at 38 k-points, cell with vacuum): 2.5 min on 16 vCPUs (AMD EPYC).", "HSE06 single point, 3 runs (cell with vacuum): from 60 s (30 atoms, 16 k-points) to 4.0 min (60 atoms, 12 k-points) on 16 vCPUs (AMD EPYC), summing to 6.4 min.", "Together these used 17 vCPU-hours.", "These runs were for 4 cuts of its faces together."]}}